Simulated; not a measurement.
{"formula": "C12H11Fe2NO8S2", "space_group": "P-1", "property": "Bader charges", "method": {"name": "r²SCAN+rVV10, with Bader's analysis of the density", "program": "our DFT code", "known_error": "In our tests on over 100 crystals, our DFT code's and VASP's mean charges of an element differed by 0.01 e in the median, and by about 0.3 e at most, in perchlorates, where our DFT code's match a calculation with all the electrons."}, "notes": ["Sites are numbered by element in the order of the structure's list, and are given only where an element's atoms differ by 0.05 e or more.", "A Bader charge is not an oxidation state: in a salt it's usually smaller, and in an alloy it also counts how the atoms share the space.", "Our own script averages the atoms' charges, and gives any maximum of the density on a bond between two like atoms of a non-metal or metalloid to those atoms.", "The remaining notes are on the crystal's structure and ground state.", "In a crystal of molecules, the gap in r²SCAN+rVV10 was typically 35 to 45% narrower than by G₀W₀ in our tests."], "values": {"mean_charges_e": {"N": -1.23, "H": 0.07, "Fe": 0.8, "C": 0.76, "O": -1.2, "S": -0.33}, "charges_of_unlike_sites_e": {"H1": 0.06, "H2": 0.08, "H3": 0.08, "H4": 0.05, "H5": 0.03, "H6": 0.07, "H7": 0.07, "H8": 0.05, "H9": 0.06, "H10": 0.09, "H11": 0.08, "C1": 0.97, "C2": 0.99, "C3": 0.39, "C4": 1.02, "C5": 0.45, "C6": 0.37, "C7": 1.0, "C8": 1.63, "C9": 0.37, "C10": -0.03, "C11": 1.0, "C12": 0.97, "O1": -1.19, "O2": -1.2, "O3": -1.21, "O4": -1.19, "O5": -1.24, "O6": -1.15, "O7": -1.21, "O8": -1.2}, "mean_basin_volumes_Å3": {"N": 10.2, "H": 6.5, "Fe": 9.5, "C": 8.9, "O": 18.9, "S": 22.9}}, "structure": {"cell": {"a": 7.348, "b": 11.269, "c": 11.708, "alpha": 117.9, "beta": 89.24, "gamma": 102.2}, "sites": [["N", "2i", 0.2343, 0.3303, 0.1796], ["H", "2i", 0.0375, 0.6355, 0.8171], ["H", "2i", 0.0437, 0.5531, 0.1284], ["H", "2i", 0.0451, 0.1622, 0.0401], ["H", "2i", 0.1157, 0.4064, 0.0106], ["H", "2i", 0.1314, 0.5024, 0.3026], ["H", "2i", 0.2739, 0.1365, 0.0489], ["H", "2i", 0.3358, 0.3312, 0.8481], ["H", "2i", 0.3624, 0.2545, 0.949], ["H", "2i", 0.4276, 0.1837, 0.7877], ["H", "2i", 0.4374, 0.4891, 0.3167], ["H", "2i", 0.5128, 0.3355, 0.2169], ["Fe", "2i", 0.0791, 0.2239, 0.4083], ["Fe", "2i", 0.3351, 0.1, 0.3183], ["C", "2i", 0.0746, 0.6779, 0.5963], ["C", "2i", 0.0786, 0.917, 0.5906], ["C", "2i", 0.1084, 0.4213, 0.2012], ["C", "2i", 0.1391, 0.31, 0.5779], ["C", "2i", 0.1382, 0.4855, 0.1124], ["C", "2i", 0.1673, 0.1866, 0.1056], ["C", "2i", 0.2263, 0.9303, 0.2873], ["C", "2i", 0.3829, 0.6347, 0.0767], ["C", "2i", 0.3957, 0.3768, 0.2666], ["C", "2i", 0.4221, 0.2791, 0.8752], ["C", "2i", 0.4663, 0.1403, 0.4625], ["C", "2i", 0.5079, 0.0711, 0.2091], ["O", "2i", 0.148, 0.822, 0.2674], ["O", "2i", 0.1773, 0.0115, 0.5919], ["O", "2i", 0.179, 0.6157, 0.5982], ["O", "2i", 0.1838, 0.3693, 0.6873], ["O", "2i", 0.2829, 0.6296, 0.9923], ["O", "2i", 0.3292, 0.5642, 0.1421], ["O", "2i", 0.3788, 0.9438, 0.8619], ["O", "2i", 0.4485, 0.8277, 0.4421], ["S", "2i", 0.0894, 0.0854, 0.195], ["S", "2i", 0.3731, 0.3297, 0.4011]], "relaxed_in": "r²SCAN+rVV10", "starting_structure": "a measured one from the Crystallography Open Database"}, "ground_state": {"method": "r²SCAN+rVV10", "program": "our DFT code", "energy_above_hull_meV_per_atom": 276, "magnetic_order": "none"}, "notes_on_the_results": {"notes": ["The basins leave out 3% of the cell, where the density is under 0.001 electrons per bohr³.", "The remaining notes are on the crystal's structure and ground state.", "Its volume ends 5% smaller than in the measured structure from which it began. The calculation leaves out thermal and zero-point expansion."]}, "run_times": {"this_property": ["Our DFT code, r²SCAN+rVV10 single point with Bader charges (72 atoms, 60 k-points): 2.4 min on 16 vCPUs (Intel Xeon)."]}}